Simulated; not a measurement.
{"formula": "Mn2CrGa", "space_group": "P4/mmm", "property": "Bader charges", "method": {"name": "r²SCAN, with Bader's analysis of the density", "program": "our DFT code", "known_error": "In our tests on over 100 crystals, our DFT code's and VASP's mean charges of an element differed by 0.01 e in the median, and by about 0.3 e at most, in perchlorates, where our DFT code's match a calculation with all the electrons."}, "notes": ["A Bader charge is not an oxidation state: in a salt it's usually smaller, and in an alloy it also counts how the atoms share the space.", "Our own script averages the atoms' charges, and gives any maximum of the density on a bond between two like atoms of a non-metal or metalloid to those atoms.", "Electrons between the atoms, as in an electride, count as an atom's unless the density has a maximum there.", "The remaining notes are on the crystal's structure and ground state.", "r²SCAN puts the magnetic metals Cr, Fe and Co too low in energy beside many of their compounds, so one that has been made can seem unstable, most of all where that element is among its competing phases.", "r²SCAN can give a metal moments that are too large, or that the real one lacks, and can choose the wrong order.", "r²SCAN's large moments on Mn made several metals' volumes over 5% too large in our tests."], "structure": {"cell": {"a": 4.161, "c": 3.347}, "sites": [["Mn", "2e", 0, 0.5, 0.5], ["Cr", "1a", 0, 0, 0], ["Ga", "1c", 0.5, 0.5, 0]], "relaxed_in": "r²SCAN", "starting_structure": "a calculated one from the Alexandria database"}, "values": {"mean_charges_e": {"Mn": 0.16, "Cr": 0.26, "Ga": -0.58}, "mean_basin_volumes_Å3": {"Mn": 13.7, "Cr": 13.6, "Ga": 16.9}}, "ground_state": {"method": "r²SCAN", "program": "our DFT code", "energy_above_hull_meV_per_atom": 38, "magnetic_order": "ferrimagnetic"}, "notes_on_the_results": {"notes": ["The remaining notes are on the crystal's structure and ground state.", "The crystal lies 38 meV per atom above another structure of this formula, one built by analogy with a form of Mn₂CrAl, in space group Fm-3m."]}, "run_times": {"this_property": ["Our DFT code, r²SCAN single point with Bader charges (4 atoms, 3,388 k-points, spin-polarised): 84 s on 4 vCPUs (Intel Xeon)."]}}